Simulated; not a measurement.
{"formula": "MnSi2", "space_group": "P4/mmm", "property": "relaxed structure and formation energy", "method": {"name": "r²SCAN", "program": "dft", "known_error": "On magnetic metals in our tests, it missed measured formation enthalpies by 0.08 eV per atom and volumes by 2% on average. Its competing phases and elements may have used one too. Put on one zero, their energies agreed within 0.13 meV per atom in nine of ten, but about one magnetic run in fifty ended in another state."}, "notes": ["A learned potential took the relaxation's first steps, and DFT finished it. No distortion of lower symmetry was looked for, except any that an order of spins or orbitals brings, so the crystal may be unstable against one.", "The hull is built from a list of measured and predicted phases of these elements, in the same method. Most of those were relaxed by a learned potential and then loosely by DFT, which in a few left the potential's cell as it was.", "In our tests the cohesive energies of 22 transition metals missed by 0.4 eV per atom on average, and a compound carries its elements' errors in proportion.", "The states at the Fermi level are averaged over about 0.1 eV.", "The formation energy is relative to antiferromagnetic δ-Mn (lower in r²SCAN than its usual form) and diamond Si.", "r²SCAN can give a metal moments that are too large, or that the real one lacks, and can choose the wrong order."], "values": {"formation_energy_eV_per_atom": -0.193, "energy_above_hull_meV_per_atom": 44, "cohesive_energy_eV_per_atom": 4.38, "band_gap_eV": 0.0, "states_at_fermi_level_per_eV_per_atom": 0.35, "unenhanced_sommerfeld_coefficient_mJ_per_K2_per_mol_of_atoms": 0.82, "density_g_per_cm3": 4.81, "volume_Å3_per_atom": 12.79, "magnetic_order": "antiferromagnetic", "kind_of_order_is_decided_in_this_method": true, "net_moment_μB_per_formula_unit": 0.0, "dimensions_of_bonding": 3, "is_polar": false, "nearest_neighbours_Å": {"Si–Si": 2.35, "Mn–Si": 2.38}, "neighbours": {"Mn": "8 Si at 2.38 Å and 4 Mn at 2.74 Å [distorted cuboctahedron]", "Si": "6 Si (1 at 2.35, 4 at 2.74 and 1 at 2.77 Å) and 4 Mn at 2.38 Å"}, "lowest_mixture_of_other_formulas": [{"formula": "Mn4Si7", "space_group": "C2/m", "share_of_atoms": 0.917, "formation_energy_eV_per_atom": -0.258, "structure_is_from": "our own calculations"}, {"formula": "Si", "share_of_atoms": 0.083}], "energy_above_that_mixture_meV_per_atom": 44}, "measured": ["Measured on MnSi2 (phase not stated): density 5.24 g/cm³ (286 K).", "Measured on MnSi2 (tetragonal): density 5.24 g/cm³."], "structure": {"cell": {"a": 2.738, "c": 5.118}, "sites": [["Mn", "1a", 0, 0, 0], ["Si", "2h", 0.5, 0.5, 0.2701]], "relaxed_in": "r²SCAN", "before_relaxation": {"source": "a calculated one from the Alexandria database", "space_group": "P4/mmm", "cell": {"a": 2.756, "c": 5.133}, "sites": [["Mn", "1a", 0, 0, 0], ["Si", "2h", 0.5, 0.5, 0.2705]]}}, "notes_on_the_results": {"notes": ["Another structure of this formula, one built by analogy with a form of CrSi₂, in space group I4/mmm, lies 4 meV per atom below the crystal, which counts as a tie, and its volume is about 9% smaller."]}, "run_times": {"relaxation_and_ground_state": ["The learned potential PET-OMat, first guess at the structure, which DFT may not use (3 atoms): 7 s on 4 vCPUs (AMD EPYC).", "r²SCAN single point, 18 runs: from 3 s (3 atoms, 216 k-points, spin-polarised) to 35 s (6 atoms, 3,200 k-points, spin-polarised) on 4 vCPUs, summing to 3.1 min.", "r²SCAN single point, 2 runs (12 atoms, 288 k-points, spin-polarised, light settings): 4 to 6 s each on 16 vCPUs (AMD EPYC).", "r²SCAN relaxation, 6 runs (spin-polarised): from 6 s (3 atoms, 968 k-points, 6 steps) to 16 s (6 atoms, 1,176 k-points, 5 steps) on 4 vCPUs, summing to 63 s.", "r²SCAN relaxation, 2 runs (spin-polarised): 16 s (3 atoms, 5,202 k-points, 6 steps) and 16 s (6 atoms, 3,200 k-points, 4 steps) on 16 vCPUs (AMD EPYC).", "r²SCAN relaxation (6 atoms, 3,200 k-points, spin-polarised, 4 steps): 4 s on one H100 GPU.", "r²SCAN single point with band energies (6 atoms, 1,176 k-points, bands at 255 k-points, spin-polarised): 6 s on 16 vCPUs (AMD EPYC).", "Together these used 30 vCPU-minutes and 4 s of an H100."]}}